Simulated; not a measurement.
{"material": "amorphous Ge₁₅Sb₁₁Te₄₆Se₂₈", "family": "selector and phase-change alloys", "design": {"base": "Te", "second": "Sb", "second_percent": 11, "third": "Se", "third_percent": 28, "fourth": "Ge", "fourth_percent": 15}, "nominal_atomic_percent": {"Ge": 15.0, "Sb": 11.0, "Se": 28.0, "Te": 46.0}, "method": "One cell of this glass, which learned potentials quenched from the melt and DFT then relaxed. One cell's values scatter about the glass's. The melts were cooled under a load, which was chosen to bring six trial glasses near their measured densities. So fast a quench leaves more disorder than a real glass has, and the composition may really crystallise or unmix. VASP then calculated the cells in r²SCAN+rVV10 at one k-point, without spin. A cell counts as relaxed if no force is over 0.15 eV/Å. A learned potential proposes how the ions follow a strain or a field, and directions in which it slides are pinned. That can leave one cell's modulus a fifth too high. The moduli are Voigt's averages, an upper bound. Neighbours are counted within 0.4 Å of the sum of their covalent radii but not across four-membered rings, and their means are over the atoms. The mean bond length averages each kind of bond's median. The formation energy is from the elements' crystals and molecules, whose runs had their own cutoff and k-meshes, with no correction. The electrons' responses are plain r²SCAN's. The spectrum is of independent electrons on a finer mesh, with the empty bands raised by HSE06's shift. Tauc's line is fitted where α is 100,000 to 400,000 per cm. The index is at 1550 nm, from that spectrum alone. The index leaves out the defects' absorption, below the Tauc gap or under 0.25 eV in r²SCAN. A nearly gapless cell's index can be a fifth from the others'.", "check_against_measurements": {"summary": "Against measurements on chalcogenide films and glasses, this method's mean error, and its root-mean-square error in a change, were: density 3% low and 4% (32 cases, and 1 with no value); Young's modulus 14% low and 20% (32 cases); index 7% high and 11% (18 cases); dielectric constant κ 4% high and 24% (8 cases, and 2 with no value); Tauc gap 22% low and 29% (27 cases). Over amorphous materials of all sorts, they were 1% high and 2% for 50 bond lengths, and 1% high and 13% for 53 coordination numbers. Between like materials the Tauc gap did no better than predicting no change. There were too few cases to judge dielectric constant κ. No formation energy or thermal conductivity was compared.", "properties": {"density": {"bar": "met", "least_change_taken_as_resolved": "10%"}, "Young's modulus": {"bar": "missed, with an error in a change of 20%, against a bar of 13% and 44% for predicting no change", "least_change_taken_as_resolved": "22%"}, "refractive index": {"bar": "missed, with an error in a change of 11%, against a bar of 3.5% and 22% for predicting no change", "least_change_taken_as_resolved": "13%"}, "mean bond length": {"bar": "missed, with an error in a change of 2.7% among films, against a bar of 2% and 22% for predicting no change", "least_change_taken_as_resolved": "4%"}, "mean coordination number": {"bar": "missed, with an error in a change of 13% (15% among films), against a bar of 10% and 69% for predicting no change", "least_change_taken_as_resolved": "17%"}}, "failed": {"Tauc gap, between like materials": "an error in a change of 29%, against a bar of 9% and 24% for predicting no change"}}, "atoms_in_the_cell": {"Ge": 15, "Sb": 12, "Se": 29, "Te": 47}, "density_g_per_cm3": 5.147, "youngs_modulus_gpa": 14.719, "mean_coordination": 2.447, "mean_bond_length_angstrom": 2.628, "formation_energy_ev_per_atom": -0.051, "refractive_index": 3.501, "tauc_gap_ev": 0.964, "bulk_modulus_gpa": 13.661, "shear_modulus_gpa": 5.574, "hse06_gap_between_levels_at_gamma_ev": 1.071, "failures": ["It gave no response to a field. Its Born charges missed their sum rule by over 0.1 e an atom, as a stalled run's can, and it is left out."], "structure_from_the_learned_potential": {"cubic_cell_side_angstrom": 15.011, "positions_angstrom": {"Ge": [[9.989, 4.844, 14.858], [7.148, 2.96, 8.54], [7.747, 13.358, 0.671], [2.316, 4.226, 1.801], [9.142, 8.142, 1.221], [11.543, 12.758, 6.334], [5.176, 2.251, 11.392], [0.179, 2.378, 9.373], [3.568, 4.19, 13.98], [4.213, 13.728, 11.578], [12.642, 8.531, 12.288], [1.377, 14.117, 10.37], [9.703, 4.722, 6.903], [7.299, 0.823, 2.572], [7.071, 2.796, 5.007]], "Sb": [[8.563, 14.276, 6.655], [12.99, 0.168, 11.741], [0.858, 7.572, 14.797], [13.498, 1.083, 6.326], [14.815, 11.154, 6.688], [3.087, 5.222, 10.442], [12.668, 4.268, 12.624], [3.499, 9.787, 12.569], [10.874, 9.11, 4.384], [0.688, 10.41, 10.4], [1.842, 12.058, 2.72], [10.452, 1.298, 14.899]], "Se": [[4.358, 0.687, 12.928], [6.85, 13.518, 2.881], [1.545, 8.28, 11.751], [1.715, 4.468, 12.575], [8.916, 1.407, 4.246], [2.067, 12.931, 12.38], [9.397, 2.531, 7.779], [14.295, 1.987, 4.034], [10.23, 3.25, 1.569], [12.783, 10.666, 3.189], [1.009, 1.273, 11.341], [12.267, 10.661, 7.164], [7.513, 0.727, 0.178], [5.661, 2.438, 3.106], [5.732, 2.064, 6.835], [9.577, 12.493, 5.04], [10.899, 7.255, 2.521], [3.593, 5.944, 0.61], [10.796, 14.269, 8.001], [13.63, 6.688, 11.232], [13.376, 13.746, 5.124], [12.171, 5.874, 14.727], [5.639, 4.122, 12.813], [0.856, 1.122, 7.445], [3.753, 2.846, 9.603], [3.22, 2.403, 0.513], [7.171, 1.46, 10.416], [0.128, 6.884, 2.231], [13.169, 10.518, 11.065]], "Te": [[6.781, 5.399, 9.342], [10.109, 14.76, 11.747], [12.613, 7.136, 8.609], [1.799, 13.534, 5.2], [8.12, 10.034, 2.714], [10.261, 12.526, 0.653], [6.767, 8.642, 10.743], [6.025, 11.862, 14.456], [9.977, 6.222, 9.061], [12.766, 7.208, 5.644], [2.794, 4.037, 4.362], [8.764, 8.402, 6.818], [7.769, 5.257, 5.226], [3.358, 13.952, 1.241], [13.899, 11.773, 13.908], [12.596, 2.261, 9.863], [5.331, 7.745, 12.991], [0.128, 4.19, 5.014], [10.894, 14.729, 2.196], [4.863, 9.045, 8.842], [14.956, 9.665, 4.167], [4.513, 10.811, 3.045], [13.251, 1.746, 14.233], [9.325, 9.736, 14.143], [14.811, 4.553, 1.157], [4.464, 14.062, 5.376], [7.785, 6.102, 0.404], [11.781, 4.618, 5.326], [9.147, 10.771, 9.033], [2.647, 8.265, 5.877], [0.934, 0.165, 0.572], [10.09, 8.029, 12.135], [4.695, 6.568, 7.46], [0.464, 8.774, 8.143], [14.214, 13.152, 1.399], [0.755, 4.893, 8.923], [3.631, 14.087, 9.069], [13.297, 9.14, 14.809], [3.615, 8.171, 3.322], [5.519, 11.449, 5.629], [6.54, 12.54, 11.842], [6.897, 8.637, 4.848], [2.518, 9.846, 0.215], [9.864, 3.748, 12.482], [10.016, 12.01, 11.582], [14.278, 13.131, 9.276], [7.054, 12.431, 8.417]]}}, "structure_relaxed_by_dft": {"cubic_cell_side_angstrom": 15.178, "positions_angstrom": {"Ge": [[10.215, 4.882, 15.001], [7.349, 3.089, 8.614], [7.644, 13.588, 0.668], [2.532, 4.104, 1.84], [9.241, 8.212, 1.306], [11.717, 13.0, 6.349], [5.29, 2.337, 11.451], [0.195, 2.475, 9.586], [3.718, 4.229, 14.134], [4.285, 13.982, 11.683], [12.511, 8.369, 12.322], [1.372, 14.324, 10.51], [10.029, 4.71, 6.984], [7.391, 0.884, 2.633], [7.408, 2.955, 5.045]], "Sb": [[8.6, 14.334, 6.671], [13.093, 0.268, 11.855], [0.834, 7.586, 14.81], [13.592, 1.207, 6.457], [14.938, 11.381, 6.72], [3.21, 5.3, 10.616], [12.993, 4.394, 12.78], [3.364, 9.817, 12.654], [10.793, 9.217, 4.553], [0.274, 10.599, 10.768], [1.838, 12.519, 3.3], [10.635, 1.289, 15.098]], "Se": [[4.549, 0.763, 13.028], [6.814, 13.753, 2.917], [1.447, 8.278, 11.802], [1.855, 4.545, 12.715], [9.098, 1.396, 4.236], [2.179, 13.132, 12.472], [9.594, 2.571, 7.939], [14.587, 2.072, 4.222], [10.362, 3.278, 1.559], [12.64, 11.102, 3.361], [1.001, 1.312, 11.528], [12.42, 10.952, 7.326], [7.561, 0.801, 0.249], [5.958, 2.696, 3.14], [5.973, 2.269, 6.834], [9.755, 12.584, 5.086], [11.0, 7.381, 2.664], [3.738, 5.904, 0.685], [10.847, 14.508, 7.968], [13.626, 6.601, 11.285], [13.487, 14.075, 5.153], [12.385, 5.904, 14.967], [5.743, 4.245, 12.852], [0.765, 1.204, 7.657], [3.821, 2.924, 9.706], [3.383, 2.367, 0.417], [7.272, 1.546, 10.454], [0.198, 6.896, 2.136], [12.844, 10.253, 10.938]], "Te": [[7.128, 5.542, 9.361], [10.217, 15.09, 11.714], [12.957, 7.307, 8.26], [2.163, 13.655, 5.888], [8.093, 10.017, 2.842], [10.147, 12.726, 0.581], [6.585, 8.735, 10.838], [5.919, 12.094, 14.603], [10.295, 6.566, 8.878], [12.901, 7.203, 5.464], [2.996, 3.607, 4.359], [8.651, 8.327, 6.672], [8.15, 5.428, 5.292], [3.282, 14.314, 1.747], [13.795, 11.732, 13.818], [12.771, 2.45, 10.033], [5.271, 7.818, 13.137], [0.453, 4.233, 5.142], [10.976, 14.795, 2.183], [4.696, 8.885, 8.899], [14.63, 9.79, 4.196], [4.279, 10.975, 3.221], [13.428, 1.629, 14.404], [9.531, 9.774, 14.375], [0.004, 4.492, 1.263], [4.873, 14.115, 5.716], [7.989, 6.147, 0.38], [12.149, 4.33, 5.581], [9.435, 11.159, 9.386], [2.615, 7.662, 5.817], [0.867, 15.14, 0.518], [9.941, 7.931, 12.405], [4.976, 6.592, 7.253], [0.902, 9.36, 8.319], [14.362, 13.044, 1.086], [0.81, 4.985, 9.163], [3.624, 14.366, 9.206], [13.381, 9.097, 14.754], [3.124, 8.357, 3.238], [5.614, 11.414, 5.729], [6.496, 12.645, 11.98], [6.633, 8.446, 4.691], [2.257, 9.981, 0.105], [10.187, 3.891, 12.563], [10.074, 12.347, 11.851], [14.459, 13.249, 9.417], [7.218, 12.504, 8.501]]}}, "run_times": ["melt and quench on a learned NEP in LAMMPS, and an anneal on PET-MAD-S 1.6, 6 runs (97 to 103 atoms): 808 to 1,004 s each on 4 vCPUs (AMD EPYC).", "r²SCAN+rVV10 relaxation in VASP, 6 runs (97 to 103 atoms): 776 to 1,820 s each on 16 vCPUs (AMD EPYC, Intel Xeon).", "r²SCAN response to a field in VASP, 4 runs (97 to 103 atoms): 3,823 to 5,895 s each on 16 vCPUs (AMD EPYC, Intel Xeon).", "r²SCAN+rVV10 force constants in VASP, 3 runs (97 to 103 atoms): 536 to 856 s each on 16 vCPUs (AMD EPYC, Intel Xeon).", "r²SCAN+rVV10 elastic constants in VASP, 6 runs (97 to 103 atoms): 846 to 1,676 s each on 16 vCPUs (AMD EPYC).", "HSE06 levels in VASP, 4 runs (97 to 103 atoms): 220 to 304 s each on 16 vCPUs (AMD EPYC, Intel Xeon).", "r²SCAN optical spectrum in VASP, 4 runs (97 to 103 atoms): 600 to 1,030 s each on 16 vCPUs (AMD EPYC, Intel Xeon)."]}